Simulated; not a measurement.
{"formula": "C11H8Cl2CuN2O", "space_group": "P-1", "property": "effective masses", "method": {"name": "r²SCAN+rVV10 without spin–orbit coupling or phonons, as the bare bands' conductivity masses, averaged over each edge's carriers at 300 K", "program": "The DFT code and BoltzTraP2 26.3.1"}, "notes": ["A carrier's mass is the harmonic mean over directions.", "The distance to the next band is the least at one k-point, among the states within 0.1 eV of the edge.", "A density-of-states mass is that of one band with both spins which would hold as many carriers.", "The moments are held in their order, which a real crystal may have lost at 300 K. Another order, even of nearly the same energy, can halve or double a heavy mass.", "Values are capped at 50 mₑ. A heavier mass is only rough, and the interpolation's noise can make it far too light.", "Coordinates of k are in the reciprocal axes of the conventional cell.", "The remaining notes are on the crystal's structure and ground state.", "r²SCAN binds monovalent Cu in halides too weakly against divalent Cu and the metal, by 0.3 to 0.5 eV for each Cu atom in our tests against measurement. So it makes the real CuCl, CuBr and CuI unstable, and halides with less Cu too stable.", "Without a U, the gap in r²SCAN+rVV10 of a compound with moments on an open d shell can be several times too narrow.", "r²SCAN+rVV10 can choose the wrong magnetic order, or give one to a crystal that really has none."], "caution": "Some of these results are doubtful; see the notes after them.", "structure": {"cell": {"a": 7.202, "b": 8.453, "c": 9.869, "alpha": 86.02, "beta": 70.46, "gamma": 75.18}, "sites": [["N", "2i", 0.0375, 0.2493, 0.148], ["N", "2i", 0.2283, 0.9642, 0.259], ["H", "2i", 0.0193, 0.4602, 0.6165], ["H", "2i", 0.132, 0.7449, 0.9835], ["H", "2i", 0.2237, 0.731, 0.2156], ["H", "2i", 0.2829, 0.6131, 0.4381], ["H", "2i", 0.289, 0.0939, 0.5514], ["H", "2i", 0.3054, 0.3249, 0.7073], ["H", "2i", 0.3215, 0.8001, 0.6122], ["H", "2i", 0.3676, 0.4754, 0.8921], ["Cu", "2i", 0.2274, 0.0343, 0.0604], ["C", "2i", 0.0496, 0.5179, 0.6986], ["C", "2i", 0.0687, 0.3272, 0.2497], ["C", "2i", 0.1145, 0.6781, 0.9012], ["C", "2i", 0.2102, 0.4444, 0.7477], ["C", "2i", 0.2167, 0.2444, 0.3245], ["C", "2i", 0.2444, 0.5269, 0.85], ["C", "2i", 0.2466, 0.0643, 0.3509], ["C", "2i", 0.2395, 0.8069, 0.2929], ["C", "2i", 0.2786, 0.0085, 0.4792], ["C", "2i", 0.2725, 0.7423, 0.4183], ["C", "2i", 0.2936, 0.8449, 0.5133], ["O", "2i", 0.2817, 0.3261, 0.3866], ["Cl", "2i", 0.1752, 0.0712, 0.8451], ["Cl", "2i", 0.4818, 0.8023, 0.9702]], "relaxed_in": "r²SCAN+rVV10", "starting_structure": "a measured one from the Crystallography Open Database"}, "values": {"electron_mass_mₑ": 10, "electron_masses_by_direction_mₑ": {"at 15° from [1−11]": 6.6, "at 10° from [1−1−1]": 8.4, "at 22° from [11−1]": 39}, "electron_density_of_states_mass_mₑ": 6.4, "effective_density_of_conduction_states_at_300_K_per_cm3": 4.1e+20, "conduction_bottom_at": "near k = (0.44, 0.36, 0.1)", "distance_to_the_next_conduction_band_of_its_spin_eV": 0.0, "distance_to_the_conduction_bottom_of_the_other_spin_eV": 0.19, "hole_mass_mₑ": 9.4, "hole_masses_by_direction_mₑ": {"at 6° from [1−11]": 4.9, "at 3° from [1−1−1]": 9.8, "at 19° from [110]": "over 50"}, "hole_density_of_states_mass_mₑ": 6.8, "effective_density_of_valence_states_at_300_K_per_cm3": 4.4e+20, "valence_top_at": "zone-boundary point k = (0, 0.5, −0.5)", "distance_to_the_next_valence_band_of_its_spin_eV": 0.0, "distance_to_the_valence_top_of_the_other_spin_eV": 0.09}, "ground_state": {"method": "r²SCAN+rVV10", "program": "dft", "energy_above_hull_meV_per_atom": 278, "magnetic_order": "ferromagnetic", "kind_of_order_is_decided_in_this_method": false}, "notes_on_the_results": {"notes": ["Holes, whose edge lies at the zone-boundary point k = (0, 0.5, −0.5): 4.91 mₑ at 6° from [1−11], 9.75 at 3° from [1−1−1] and 80 at 19° from [110], with a harmonic mean of 9.42. Their density-of-states mass, that of one band with both spins which would hold as many carriers as all their valleys do, is 6.76 mₑ. At the edge's own wavevector, the next band of its spin lies 0.05 eV lower. Among the states within 0.1 eV of the edge, that vertical distance falls to zero. The other spin's edge lies about 0.09 eV lower.", "HSE06 puts the conduction bottom at zone-boundary point k = (0, 0, 0.5), so the electrons' masses may differ from these.", "The gap of these bands, 1.40 eV, is well under HSE06's, 2.90, but HSE06 can overstate the gaps of such compounds, so either may be the nearer.", "The remaining notes are on the crystal's structure and ground state.", "Its volume ends 5% smaller than in the measured structure from which it began. The calculation leaves out thermal and zero-point expansion.", "The magnetic order is undecided, since the lowest states are too close to rank with confidence.", "The gap depends on the order: in r²SCAN+rVV10 and on the same k-points, another state, with opposed spins and no net moment, has a gap that is 0.08 eV wider."], "on_the_method": {"known_error": "We have no test on magnets or on crystals of molecules or on bands as narrow as its electrons' and holes', whose masses depend strongly on the functional, and whose real carriers often hop as small polarons."}}, "run_times": {"this_property": ["r²SCAN+rVV10 single point with band energies, 6 runs (50 atoms, 96 k-points, spin-polarised): from 33 s (bands at 1 k-point) to 2.3 min (bands at 320 k-points) on 16 vCPUs, summing to 8.5 min.", "BoltzTraP2, band interpolation and Boltzmann transport (50 atoms, 11 bands, 325 irreducible k-points): 9 s on 4 vCPUs (AMD EPYC).", "Together these used 2.3 vCPU-hours."]}}